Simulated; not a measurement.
{"formula": "Cs2SO4", "space_group": "Pnma", "property": "the optical frequencies, with the atoms that move in each", "method": {"name": "lattice dynamics at Γ, starting from the crystal as relaxed in r²SCANh", "program": "our DFT code", "run_in": "r²SCANh", "as_run": ["Our DFT code calculated the vibrations at Γ by perturbation theory in r²SCANh, for the relaxed crystal. The force constants come from a coarser k-mesh than usual, and are corrected by the change that r²SCAN shows between the two."], "in_general": "The harmonic frequencies at the zone centre of the primitive cell are calculated in the ground state's own method and magnetic order, for a metal or an insulator. They leave out the longitudinal shift, anharmonicity and the rest of the zone, so they can't show that a crystal is stable. Against 15 or more crystals' measurements, r²SCAN's and HSE06's highest frequency was typically 2 or 3% off, more if soft. Our DFT code gives the force constants, or VASP the forces on displaced atoms, from which our own scripts take them. The scripts impose the crystal's symmetry and the acoustic sum rule, and find the modes."}, "notes": ["Our DFT code calculated the vibrations at Γ by perturbation theory in r²SCANh, for the relaxed crystal. The force constants come from a coarser k-mesh than usual, and are corrected by the change that r²SCAN shows between the two."], "values": {"lowest_optical_vibration_at_Γ_in_cm⁻¹": 39, "highest_vibration_at_Γ_without_the_longitudinal_shift_in_cm⁻¹": 1156}, "structure": {"cell": {"a": 8.263, "b": 6.251, "c": 10.948}, "sites": [["Cs", "4c", 0.012, 0.25, 0.1986], ["Cs", "4c", 0.326, 0.25, 0.9087], ["S", "4c", 0.2589, 0.25, 0.5828], ["O", "4c", 0.203, 0.25, 0.454], ["O", "4c", 0.4374, 0.25, 0.588], ["O", "8d", 0.1954, 0.0566, 0.6447]], "relaxed_in": "r²SCANh", "starting_structure": "a measured one from the Crystallography Open Database"}, "notes_on_the_results": {"notes": ["Optical vibrations at Γ in cm⁻¹, each with the element that has the largest share of its kinetic energy: 39 (79% Cs), 43 (87% Cs), 48 (77% Cs), 49 (94% Cs), 50 (99% Cs), 50 (90% Cs), 54 (93% Cs), 56 (79% Cs), 57 (99% Cs), 58 (98% Cs), 58 (98% Cs), 58 (77% Cs), 60 (87% Cs), 62 (99% Cs), 63 (95% Cs), 67 (93% Cs), 69 (93% Cs), 70 (95% Cs), 71 (88% Cs), 80 (84% Cs), 83 (88% Cs), 84 (73% O), 86 (73% O), 97 (63% O), 98 (72% O), 99 (72% O), 102 (64% O), 102 (78% O), 104 (59% O), 107 (50% O), 107 (59% O), 110 (91% O), 110 (85% O), 110 (93% O), 111 (96% O), 116 (90% O), 118 (62% O), 118 (77% O), 119 (82% O), 119 (73% O), 122 (81% O), 124 (85% O), 126 (69% O), 127 (88% O), 137 (66% O), 443 (100% O), 445 (100% O), 446 (100% O), 448 (100% O), 448 (100% O), 449 (100% O), 450 (100% O), 450 (100% O), 609 (78% O), 610 (78% O), 612 (79% O), 612 (78% O), 613 (77% O), 613 (77% O), 614 (78% O), 615 (78% O), 616 (78% O), 618 (80% O), 618 (79% O), 624 (80% O), 987 (100% O), 987 (100% O), 987 (100% O), 988 (100% O), 1102 (55% O), 1107 (54% O), 1108 (55% O), 1108 (55% O), 1109 (55% O), 1110 (55% O), 1111 (54% O), 1123 (55% O), 1135 (55% O), 1139 (54% O), 1155 (54% O), 1156 (54% O). In a polar crystal these are the transverse frequencies.", "Each element's frequency in cm⁻¹, if one of its atoms moved in every primitive cell, all in step, with the other atoms held, as a root mean square over sites and directions: Cs 66, S 811 and O 604. The root mean square of all the frequencies at Γ, with the three acoustic ones as zero, is 551 cm⁻¹."]}, "run_times": {"this_calculation": ["Our DFT code, r²SCANh DFPT Γ-point phonons with their ground state (28 atoms, 8 k-points): 24 min on 32 vCPUs (Intel Xeon).", "Our DFT code, r²SCAN DFPT Γ-point phonons with their ground state, 2 runs (28 atoms): 2.9 min (8 k-points) and 5.0 min (24 k-points) on 16 vCPUs (AMD EPYC).", "Together these used 15 vCPU-hours."]}}